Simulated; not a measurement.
{"formula": "Ba3TeO6", "space_group": "R-3", "property": "effective masses", "method": {"name": "r²SCAN without spin–orbit coupling or phonons, as the bare bands' conductivity masses, averaged over each edge's carriers at 300 K", "program": "The DFT code and BoltzTraP2 26.3.1", "known_error": "We have no test on bands as narrow as its holes', whose masses depend strongly on the functional, and whose real carriers often hop as small polarons, while in our tests the electrons' masses of 12 semiconductors were 8% off HSE06's."}, "notes": ["A carrier's mass is the harmonic mean over directions.", "The distance to the next band is the least at one k-point, among the states within 0.1 eV of the edge.", "Coordinates of k are in the reciprocal axes of the conventional cell.", "The remaining notes are on the crystal's structure and ground state.", "The gap in r²SCAN is typically 20 to 30% too narrow, by our tests."], "caution": "The crystal's structure or ground state is in some doubt; see the notes after the results.", "structure": {"cell": {"a": 10.361, "c": 12.096}, "sites": [["Ba", "18f", 0.0352, 0.2686, 0.211], ["Te", "3a", 0, 0, 0], ["Te", "3b", 0, 0, 0.5], ["O", "18f", 0.0237, 0.1635, 0.9062], ["O", "18f", 0.0223, 0.1671, 0.4102]], "relaxed_in": "r²SCAN", "starting_structure": "a calculated one from the Alexandria database"}, "values": {"electron_mass_mₑ": 0.64, "electron_masses_by_direction_mₑ": {"in the ab plane": 0.54, "along c": 1.0}, "electron_density_of_states_mass_mₑ": 0.63, "effective_density_of_conduction_states_at_300_K_per_cm3": 1.3e+19, "conduction_bottom_at": "Γ", "distance_to_the_next_conduction_band_eV": 0.72, "hole_mass_mₑ": 5.9, "hole_masses_by_direction_mₑ": {"in the ab plane": 5.6, "along c": 6.8}, "hole_density_of_states_mass_mₑ": 11, "effective_density_of_valence_states_at_300_K_per_cm3": 9.7e+20, "valence_top_at": "zone-boundary point k = (0.5, 0.5, 0)", "distance_to_the_next_valence_band_eV": 0.0}, "ground_state": {"method": "r²SCAN", "program": "dft", "energy_above_hull_meV_per_atom": 82, "magnetic_order": "none"}, "notes_on_the_results": {"notes": ["The remaining notes are on the crystal's structure and ground state.", "The crystal lies 82 meV per atom above another structure of this formula, one built by analogy with a form of Sr₃TeO₆, in space group P-1."]}, "run_times": {"this_property": ["r²SCAN single point with band energies, 5 runs (20 atoms, 32 k-points): from 8 s (bands at 26 k-points) to 38 s (bands at 192 k-points) on 16 vCPUs, summing to 2.1 min.", "r²SCAN single point with band energies (20 atoms, 32 k-points, bands at 17 k-points): 31 s on 4 vCPUs (Intel Xeon).", "BoltzTraP2, band interpolation and Boltzmann transport (20 atoms, 7 bands, 455 irreducible k-points): 11 s on 4 vCPUs (AMD EPYC).", "Together these used 36 vCPU-minutes."]}}